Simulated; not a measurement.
{"formula": "RhPtAuIn", "space_group": "Pmmm", "property": "Mössbauer parameters", "of": {"nucleus": "197Au"}, "method": {"name": "r²SCAN", "program": "dft", "known_error": "Those of linear gold(I) were 11 to 38% too small, and those of square-planar gold(III) up to 1.9 mm/s off, most of all where the measured one is near zero."}, "notes": ["Spin–orbit coupling is left out, which can move the gradients at and beside Pt, Au and In. In our tests it moved some heavy elements' by next to nothing, and Bi's in Bi₂Se₃ by over half."], "values": {"sites": {"Au": {"isomer_shift_mm_per_s": null, "quadrupole_splitting_mm_per_s": -1.06, "Vzz_1e21_V_per_m2": -10.0, "asymmetry": 0.06, "Vzz_axis": "along a"}}}, "structure": {"cell": {"a": 3.835, "b": 4.087, "c": 4.184}, "sites": [["Rh", "1a", 0, 0, 0], ["Pt", "1g", 0, 0.5, 0.5], ["Au", "1d", 0.5, 0, 0.5], ["In", "1f", 0.5, 0.5, 0]], "relaxed_in": "r²SCAN", "starting_structure": "a calculated one from the Alexandria database"}, "ground_state": {"method": "r²SCAN", "program": "dft", "energy_above_hull_meV_per_atom": 54, "magnetic_order": "none"}, "notes_on_the_results": {"notes": ["The parameters are for atoms at rest. Velocities are for the γ ray of 77.3 keV. The splitting has the sign of eQVzz, for the ground level's tabulated quadrupole moment Q of +547 mb (Stone, IAEA, INDC(NDS)-0833, 2021).", "At Au the isomer shift comes out as +1.09 mm/s.", "By Löwdin's projections in the DFT code, Au's d orbitals hold 9.62 electrons, and dxy + dx²−y² − (dxz + dyz)/2 − dz² is +0.01, with z along the axis of Vzz. These counts move charge from anions to cations, so they compare only between sites with like neighbours, and to about 0.03 electron. A positive imbalance makes Vzz more positive, but uneven p orbitals, which aren't counted, often outweigh it.", "The isomer shift is against a source in Pt, from the density at the nucleus by a straight line that is fitted to the measured shifts of 12 sites. It misses those by nearly a fifth of their range, so the shift isn't given as a value."]}, "run_times": {"this_property": ["r²SCAN single point with electric field gradients (4 atoms, 15,120 k-points): 2.9 min on 4 vCPUs (Intel Xeon).", "r²SCAN single point with electric field gradients on a coarser k-mesh as a check (4 atoms, 5,880 k-points): 1.8 min on 4 vCPUs (Intel Xeon).", "r²SCAN single point (4 atoms, 3,168 k-points): 35 s on 4 vCPUs (AMD EPYC).", "Together these used 21 vCPU-minutes."]}}